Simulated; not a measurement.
{"formula": "KSb", "space_group": "P2_1/c", "property": "relaxed structure and ground state", "method": {"name": "r²SCAN", "program": "dft", "spin_orbit_shift_from": {"band gap": "r²SCAN+SOC", "formation energy": "r²SCAN+SOC"}, "in_general": "The crystal is relaxed with density functional theory in a plane-wave PAW code, using r²SCAN, a meta-GGA functional, with spin. DFT starts from a learned potential's guess (PET-MAD or PET-OMat) where that lies near the starting structure, and from the starting structure too where the guess goes far. A few collinear magnetic orders are tried wherever a moment survives, and the relaxation keeps the starting symmetry unless such an order lowers it. All this is at 0 K, for perfectly ordered crystals, without zero-point energy, spin–orbit coupling, a Hubbard U or long-range dispersion forces."}, "values": {"volume_Å3_per_atom": 38.58, "density_g_per_cm3": 3.46, "formation_energy_eV_per_atom": -0.583, "cohesive_energy_eV_per_atom": 2.28, "band_gap_eV": 0.93, "least_direct_gap_eV": 0.95, "formation_energy_with_spin_orbit_eV_per_atom": -0.585, "band_gap_with_spin_orbit_eV": 0.9, "magnetic_order": "none"}, "structure": {"cell": {"a": 7.229, "b": 6.991, "c": 13.477, "beta": 115.01}, "sites": [["K", "4e", 0.2197, 0.0999, 0.3306], ["K", "4e", 0.2424, 0.6674, 0.5332], ["Sb", "4e", 0.3211, 0.1676, 0.6232], ["Sb", "4e", 0.3218, 0.5993, 0.2862]], "relaxed_in": "r²SCAN", "starting_structure": "a measured one from the Crystallography Open Database", "before_relaxation": {"space_group": "P2_1/c", "cell": {"a": 7.156, "b": 6.917, "c": 13.355, "beta": 115.17}, "sites": [["K", "4e", 0.2189, 0.101, 0.3318], ["K", "4e", 0.2395, 0.6668, 0.5317], ["Sb", "4e", 0.3191, 0.1662, 0.6231], ["Sb", "4e", 0.3222, 0.6009, 0.2865]]}}, "measured": ["Measured at an unlisted temperature: a = 7.156 Å, b = 6.917 Å, c = 13.355 Å and β = 115.17° (Zeitschrift für Kristallographie 155, 307, 1981; COD 8103558). The relaxed volume is 3.2% larger. In the measured cell, the relaxed fractional coordinates put every atom within 0.03 Å of its measured place."], "notes_on_the_results": {"notes": ["Relaxed KSb: space group P2_1/c, 16 atoms in the primitive cell, 38.58 Å³ per atom, 3.46 g/cm³", "Neighbours: K1 has 6 Sb at 3.55 to 3.72 Å and 2 K at 3.89 and 4.03 Å [1 more Sb at 4.23 Å]. K2 has 6 Sb at 3.58 to 3.89 Å and 3 K (1 at 3.89, 1 at 3.99 and 1 at 4.03 Å) [1 more Sb at 4.37 Å]. Sb1 has 2 Sb at 2.85 and 2.88 Å (110° apart) and 6 K at 3.57 to 3.89 Å [1 more K at 4.37 Å]. Sb2 has 2 Sb at 2.85 and 2.88 Å (114° apart) and 6 K at 3.55 to 3.68 Å [1 more K at 4.23 Å].", "Formation energy: −0.583 eV per atom, from bcc K (space group Im-3m) and rhombohedral Sb (space group R-3m).", "Magnetism: no moments survive from a start with parallel spins.", "Band gap (r²SCAN): 0.93 eV, indirect, from a point near k = (0.13, 0, 0.21) to a point near k = (0.25, 0, −0.03). At their nearest, the two edges' k-points lie 0.13 Å⁻¹ apart. The least direct gap is 0.95 eV, at a point near k = (0.22, 0, 0). Here k is in the reciprocal axes of the conventional cell.", "Band gap in r²SCAN, with spin–orbit coupling: 0.90 eV, against 0.93 eV without it. With it the least direct gap is 0.91 eV.", "In r²SCAN the coupling lowers the formation energy by 0.002 eV per atom, to −0.585."]}, "run_times": {"this_calculation": ["r²SCAN single point, 2 runs (16 atoms): 17 s (24 k-points) and 45 s (18 k-points, spin-polarised) on 4 vCPUs (Intel Xeon).", "r²SCAN relaxation, 2 runs (16 atoms): 8 s (60 k-points, 2 steps) and 9 s (18 k-points, 8 steps) on 16 vCPUs (AMD EPYC).", "r²SCAN single point with band energies, 3 runs (16 atoms, 36 k-points): from 8 s (bands at 22 k-points) to 18 s (bands at 90 k-points) on 16 vCPUs (AMD EPYC), summing to 36 s.", "r²SCAN+SOC single point with band energies (16 atoms, 24 k-points, bands at 17 k-points): 22 s on 16 vCPUs (AMD EPYC).", "Together these used 24 vCPU-minutes."]}}